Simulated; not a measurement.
{"formula": "La4TiO4Se4", "space_group": "C2/m", "property": "lattice thermal conductivity", "of": {"temperature_K": 300}, "method": {"name": "harmonic phonons by finite displacements in r²SCAN", "program": "Our DFT code for the forces and phonopy 4.13 for the interpolation, with our own scripts for the force constants and sums", "known_error": "In our tests of r²SCAN, 11 of 136 crystals with a measured structure had an imaginary mode, and in 7 crystals whose lowest mode was at 20i to 73i cm⁻¹, VASP's lay within 9 cm⁻¹ of it."}, "caution": "Some of these results are doubtful; see the notes after them.", "structure": {"cell": {"a": 16.536, "b": 3.924, "c": 10.017, "beta": 117.81}, "sites": [["La", "4i", 0.2245, 0, 0.3222], ["La", "4i", 0.4762, 0, 0.6724], ["Ti", "2a", 0, 0, 0], ["O", "4i", 0.0497, 0, 0.2126], ["O", "4i", 0.3176, 0, 0.5914], ["Se", "4i", 0.1154, 0, 0.6292], ["Se", "4i", 0.3854, 0, 0.9823]], "relaxed_in": "r²SCAN", "starting_structure": "a calculated one, made by putting other elements into a structure from the Materials Project or the Crystallography Open Database and relaxing it with the learned potential PET-OMat"}, "values": {"conductivity_W_per_m_K": null}, "ground_state": {"method": "r²SCAN", "program": "our DFT code", "energy_above_hull_meV_per_atom": 17, "magnetic_order": "none"}, "notes_on_the_results": {"notes": ["No conductivity was calculated, since the Boltzmann equation needs every phonon to be real.", "There are imaginary modes at 6 of the 6 wavevectors that were calculated. The lowest calculated mode is 112i cm⁻¹ at Γ. It has 81% of its kinetic energy on Ti and 19% on Se, and moves the atoms mostly along b. Ti moves furthest. So the crystal would distort at 0 K, unless zero-point motion prevents it. Heat can make such a structure stable, which harmonic phonons can't show.", "The remaining notes are on the crystal's structure and ground state.", "At its size, the gap in r²SCAN is typically 20 to 40% too narrow, by our tests, and can be under half the real one."]}, "run_times": {"this_property": ["Our DFT code, r²SCAN single point, 113 runs: from 15 s (13 atoms, 192 k-points) to 1.7 min (26 atoms, 96 k-points) on 16 vCPUs (AMD EPYC), summing to 98 min.", "Our DFT code, r²SCAN DFPT permittivity and Born charges with their ground state (13 atoms, 81 k-points, 192-point k-mesh for the density and further k-points of its own for the field's response): 3.1 min on 16 vCPUs (AMD EPYC).", "phonopy, phonon spectrum and thermal properties from given force constants (13 atoms): 6 s on 4 vCPUs (AMD EPYC).", "phonopy, phonon density of states from given force constants (13 atoms): 4 s on 4 vCPUs (AMD EPYC).", "Together these used 27 vCPU-hours."]}}